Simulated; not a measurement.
{"formula": "RbCoRu2O8", "space_group": "C2/m", "property": "magnetic ordering temperature, exchange couplings and magnons", "method": {"name": "r²SCAN linear response, with a classical Monte Carlo", "program": "The DFT code and UppASD 6.0.2", "known_error": "For each of ten metals of 3d elements in our tests, it gave too high an ordering temperature, by a factor of up to two, and for SrFeO₃ by four."}, "notes": ["These values belong to the calculated collinear order, which may well not be the real one, and another order would have others.", "The spins are turned slightly, with all the electrons free to relax, and the energy is mapped on E = −Σ J e·e over pairs of unit vectors, so a positive J favours parallel spins.", "The response is on a k-mesh of 500 points, with 132 empty bands and a smearing of 0.1 eV.", "The response leaves out the U with which the crystal was relaxed.", "The model leaves out anisotropy, which can hold a collinear order against a small gain.", "The Curie–Weiss temperature is much rougher than an ordering temperature, and can have the wrong sign where couplings compete.", "A coupling's neighbours are the number of such pairs that an atom of its first site has, on average.", "An element's sites are numbered as they come in the structure.", "The remaining notes are on the crystal's structure and ground state.", "r²SCAN+U can choose the wrong magnetic order, or give one to a crystal that really has none."], "caution": "Some of these results are doubtful; see the notes after them.", "values": {"curie_temperature_K": null, "mean_field_temperature_K": 821, "curie_weiss_temperature_K": 814, "model_keeps_the_order": false, "magnon_bandwidth_meV": null, "mean_spins_within_spheres_μB": {"Co": 2.53}, "chief_couplings": [{"pair": "Co–Co", "distance_Å": 5.08, "neighbours": 4, "J_meV": 38.8}, {"pair": "Co–Co", "distance_Å": 5.75, "neighbours": 2, "J_meV": 26.9}, {"pair": "Co–Co", "distance_Å": 9.12, "neighbours": 4, "J_meV": -0.13}, {"pair": "Co–Co", "distance_Å": 10.17, "neighbours": 4, "J_meV": 1.0}]}, "structure": {"cell": {"a": 8.383, "b": 5.752, "c": 8.135, "beta": 97.41}, "sites": [["Rb", "2a", 0, 0, 0], ["Co", "2c", 0, 0, 0.5], ["Ru", "4i", 0.3896, 0, 0.6994], ["O", "4i", 0.2395, 0, 0.5284], ["O", "4i", 0.3218, 0, 0.8909], ["O", "8j", -0.0046, 0.2465, 0.317]], "relaxed_in": "r²SCAN+U (U = 2.3 eV on Co)", "starting_structure": "a calculated one from the Alexandria database"}, "ground_state": {"method": "r²SCAN+U", "program": "dft", "energy_above_hull_meV_per_atom": 80, "magnetic_order": "ferrimagnetic", "kind_of_order_is_decided_in_this_method": false}, "notes_on_the_results": {"notes": ["An oxide or a halide without a gap is often a false metal, whose couplings can be far from the real crystal's.", "In this calculation it is a metal. The moments on Ru (0.59 μB) and O2 (0.16 μB) count as induced, and not as spins.", "All of one atom's couplings add up to: Co +210 meV. The model fades them out between 7 and 14 Å, and each sum is of the faded ones, though the chief couplings are given whole.", "Cooled in UppASD, the model ends in another collinear order, 0.82 meV per spin below this order. That gain is 0.8% of the cooled state's energy. In that state the Co–Co pairs at 8.13 Å that are parallel in this order have a mean cosine of −1.00, and the Co–Co pairs at 9.12 Å that are parallel in this order have a mean cosine of −1.00.", "In a classical Monte Carlo (UppASD) the cooled state orders at 435 K, against 821 K in mean field. Since that state isn't the collinear order that was calculated, only the mean-field figure, which is nearly the same for both, is given as a value. In one direction its order has next to no stiffness, since its layers or chains are hardly coupled or since couplings cancel, and a lone layer or chain of such spins never quite orders. So the Monte Carlo's figure is only an estimate: the temperature at which the order spreads across the finite sample that was simulated, or across one of its layers. Whether and where the real crystal orders would depend on its anisotropy and on quantum fluctuations, which are left out.", "The remaining notes are on the crystal's structure and ground state.", "The crystal comes out as a metal with its U, which suits insulators: a U favours moments, and an order of charges or orbitals that would open a gap can be missed.", "The ground state leaves out spin–orbit coupling, which is strong on Ru, and can change or remove the moments, and with them the order and any gap."]}, "run_times": {"this_property": ["r²SCAN single point (12 atoms, 96 k-points, spin-polarised, light settings): 15 s on 4 vCPUs (AMD EPYC).", "r²SCAN single point with exchange couplings (12 atoms, 500 k-points, spin-polarised): 48 min on 16 vCPUs (Intel Xeon).", "UppASD, classical Heisenberg Monte Carlo temperature scan with the model's ground state (1 spin and 28 couplings per cell, supercells of some thousands of spins): 45 s on 16 vCPUs (AMD EPYC).", "Together these used 13 vCPU-hours."]}}